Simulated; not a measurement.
{"formula": "YSc4In5", "space_group": "P4/mmm", "property": "plasma frequency and Fermi velocity", "method": {"name": "r²SCAN", "program": "The DFT code and BoltzTraP2 26.3.1", "known_error": "In our tests on 28 metals, its plasma frequencies missed the measured ones by 13% in the median and were mostly too high, most of all in the magnets Fe and FeSn, at 1.7 and 2.6 times the measured."}, "notes": ["BoltzTraP2 interpolated the bands from 870 irreducible k-points. The sums over the Fermi surface are at 300 K, without spin–orbit coupling. The plasma frequency is Drude's, unscreened. All electrons are taken to have one mean free path λ, which isn't calculated. Correlations that make electrons heavier are left out.", "These are the figures of the magnetic order that is given, and can change much with that order.", "The remaining notes are on the crystal's structure and ground state.", "r²SCAN can give a metal moments that are too large, or that the real one lacks, and can choose the wrong order."], "caution": "The crystal's structure or ground state is in some doubt; see the notes after the results.", "values": {"plasma_frequency_eV": 3.68, "rms_fermi_velocity_1e5_m_per_s": 4.49, "resistivity_times_mean_free_path_1e-16_ohm_m2": 18.7, "lowest_plasma_frequency_eV": 3.09, "highest_plasma_frequency_eV": 3.94, "resistivity_times_mean_free_path_along_best_axis_1e-16_ohm_m2": 16.1, "resistivity_times_mean_free_path_along_worst_axis_1e-16_ohm_m2": 28.0}, "structure": {"cell": {"a": 3.261, "c": 21.684}, "sites": [["Y", "1a", 0, 0, 0], ["Sc", "2g", 0, 0, 0.2055], ["Sc", "2g", 0, 0, 0.4018], ["In", "1d", 0.5, 0.5, 0.5], ["In", "2h", 0.5, 0.5, 0.1077], ["In", "2h", 0.5, 0.5, 0.3036]], "relaxed_in": "r²SCAN", "starting_structure": "a calculated one from the Alexandria database"}, "ground_state": {"method": "r²SCAN", "program": "dft", "energy_above_hull_meV_per_atom": 15, "magnetic_order": "antiferromagnetic", "kind_of_order_is_decided_in_this_method": false}, "notes_on_the_results": {"notes": ["The plasma frequency is 3.94 eV in the ab plane and 3.09 along c, with a root mean square of 3.68. On their own k-mesh, these sums have 0.59 states per eV and atom at the Fermi level.", "The resistivity times λ is 16.1 × 10⁻¹⁶ Ω m² in the ab plane and 28.0 along c, with a harmonic mean of 18.7.", "The remaining notes are on the crystal's structure and ground state.", "The magnetic order is undecided, since the lowest states are too close to rank with confidence."]}, "run_times": {"this_property": ["r²SCAN single point with band energies, 10 runs (20 atoms, 256 k-points, spin-polarised): from 34 s (bands at 36 k-points) to 2.9 min (bands at 320 k-points) on 16 vCPUs (AMD EPYC), summing to 18 min.", "BoltzTraP2, band interpolation and Boltzmann transport, 5 runs (20 atoms): from 10 s (32 bands, 36 irreducible k-points) to 30 s (36 bands, 870 irreducible k-points) on 4 vCPUs (AMD EPYC), summing to 86 s.", "Together these used 5.0 vCPU-hours."]}}